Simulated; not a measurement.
{"formula": "SrPt3Rh4O12", "space_group": "Im-3", "property": "optical response and colour of a metal", "method": {"name": "r²SCAN", "program": "dft", "known_error": "In our tests on 21 metals, its reflectance near 633 nm missed the measured one by 4 percentage points in the median, but by 19 to 28 in copper, TiN and AuAl₂, and in an earlier test by 38 in VN."}, "notes": ["The spectrum is that of independent particles, without local fields or spin–orbit coupling. The free electrons' damping isn't calculated, but taken as 0.1 eV. The transitions between bands are smeared by 0.1 eV, and their lifetimes, which would smooth peaks and dips, are left out.", "A reflectance is a flat surface's at normal incidence, and the colour is that of its mirror reflection in daylight. They and ε are means over polarisations. The film is free-standing and has that mean ε, and the sunlight is AM1.5G. The sphere is far smaller than the wavelength, and a value for a range is a mean over photon energy.", "These are the figures of the magnetic order that is given, and can change much with that order. The plasma energy and colour can be far off if the moments are false.", "The lowest plasmon is taken as the first energy at which ε₁ rises through zero with an ε₂ under 2, or under 5 if that zero is sharp.", "The remaining notes are on the crystal's structure and ground state.", "Without a U, r²SCAN can turn an insulating oxide or halide with moments into a metal.", "r²SCAN can give a metal moments that are too large, or that the real one lacks, and can choose the wrong order."], "values": {"unscreened_plasma_energy_of_free_electrons_eV": 1.12, "lowest_plasmon_eV": null, "interband_onset_eV": null, "reflectance_percent": {"450 nm": 36, "550 nm": 37, "633 nm": 29, "650 nm": 29}, "permittivity_at_633_nm": {"ε1": 9.2, "ε2": 5.1}, "interband_ε2": {"0.5 eV": 45, "0.75 eV": 18, "1 eV": 10, "1.25 eV": 5.4, "1.5 eV": 4.0, "2 eV": 5.2, "3 eV": 7.8, "5 eV": 5.6}, "colour_CIELAB": {"L*": 66, "a*": -9, "b*": -1, "C*": 9}, "sunlight_absorbed_by_an_opaque_piece_percent": 65, "daylight_through_a_10_nm_film_percent": 42, "absorption_of_a_small_sphere_in_water_um2_per_um3": {"400 to 700 nm": 13, "700 to 1350 nm": 8.5}, "mean_interband_ε2_from_800_to_2500_nm": 14}, "structure": {"cell": {"a": 7.598}, "sites": [["Sr", "2a", 0, 0, 0], ["Pt", "6b", 0, 0.5, 0.5], ["Rh", "8c", 0.25, 0.25, 0.25], ["O", "24g", 0, 0.1736, 0.3096]], "relaxed_in": "r²SCAN", "starting_structure": "a calculated one from the Alexandria database"}, "ground_state": {"method": "r²SCAN", "program": "dft", "energy_above_hull_meV_per_atom": 41, "magnetic_order": "ferromagnetic"}, "notes_on_the_results": {"notes": ["The mean ε₁ first rises through zero at 1.06 eV, but with an ε₂ of 9.5 that is too damped to count as a plasmon. The mean ε has no plasmon up to 24 eV.", "Up to 8 eV, the mean ε₂ of the transitions between bands has a local peak of 12 at 2.5 eV. It is already over 1 at 0.3 eV, the lowest energy that is looked at, so no onset is given.", "Between 0.5 and 5 eV, a small sphere of it in water absorbs with its most prominent peak at 1.20 eV, where its cross-section for each volume is 13 μm² per μm³ and ε is 1.2 + 6.4i. By 5 eV that cross-section has risen further, to 36. The sphere's plasmon needs ε₁ near −3.5 and a small ε₂."]}, "run_times": {"this_property": ["r²SCAN single point with independent-particle optics (20 atoms, 8×8×8 k-mesh, 217 bands, k·p interpolation between the k-points, spin-polarised): 95 s on 16 vCPUs (Intel Xeon)."]}}